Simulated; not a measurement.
{"formula": "CrMn2Pt", "space_group": "P4/mmm", "property": "orbital make-up of the electronic states", "method": {"name": "r²SCAN, with Löwdin's projections of the states", "program": "our DFT code", "known_error": "In our tests on 61 crystals, our DFT code and VASP agreed within 0.05 eV on a centre and 1 point on a share nine times in ten, but another choice of orbitals often changes a share by 10 to 60% of itself, and typically moves a centre by 0.1 eV, or by 0.3 for an early metal's d and 0.7 for a metal's p."}, "notes": ["Our DFT code projects the states on free atoms' orbitals, made orthogonal by Löwdin's method, and our own script averages over energy, so counts and shares are approximate.", "A shell's centre is the mean energy of the middle 80% of its filled states, over all its element's atoms, and its marks are the means around their 10% and 90% points. Its count includes its share of the bonds, so a formally empty shell has one too.", "Energies are from the Fermi level, and states are counted down to −12 eV, or −17 for Cr 3d. A shell may have gaps between its marks, so its centre is a mean and needn't be a level. Weight in a distant band can pull a mark far out, and the centre too.", "Densities of states are of both spins, and are converged to about 5%, except beside narrow peaks and in dips. Those at the Fermi level are averaged over about 0.1 eV, so beside a steep edge they take in its tail.", "The rest of the states lies in shells that aren't named, such as most elements' outer s, or in no orbital, as between the atoms. Most metals' empty p shells aren't projected on, so their neighbours' counts and shares take in part of that weight.", "These states are calculated without spin–orbit coupling, which would split Pt 5d.", "The remaining notes are on the crystal's structure and ground state.", "r²SCAN can give a metal moments that are too large, or that the real one lacks, and can choose the wrong order.", "r²SCAN's large moments on Mn made several metals' volumes over 5% too large in our tests."], "values": {"filled_shells": {"Cr 3d": {"electrons_per_atom": 5.0, "centre_eV": -2.59, "lower_mark_eV": -4.8, "upper_mark_eV": -1.3}, "Mn 3d": {"electrons_per_atom": 5.6, "centre_eV": -3.17, "lower_mark_eV": -5.1, "upper_mark_eV": -1.4}, "Pt 5d": {"electrons_per_atom": 9.1, "centre_eV": -4.07, "lower_mark_eV": -5.5, "upper_mark_eV": -1.9}}, "states_at_the_fermi_level_per_eV_per_atom": 0.34, "mean_states_per_eV_per_atom_in_ranges_from_the_fermi_level": {"−1.5 to 0 eV": 0.53, "−0.3 to 0 eV": 0.33, "0 to 0.3 eV": 0.35, "0 to 1.5 eV": 0.8}, "shares_at_the_fermi_level_percent": {"Mn 3d": 50, "Cr 3d": 12, "Pt 5d": 5, "the rest": 33}, "states_at_the_fermi_level_per_eV_per_atom_of_its_element": {"Cr 3d": 0.17, "Mn 3d": 0.34, "Pt 5d": 0.071}}, "structure": {"cell": {"a": 3.944, "c": 3.697}, "sites": [["Cr", "1a", 0, 0, 0], ["Mn", "2e", 0, 0.5, 0.5], ["Pt", "1c", 0.5, 0.5, 0]], "relaxed_in": "r²SCAN", "starting_structure": "a calculated one from the Alexandria database"}, "ground_state": {"method": "r²SCAN", "program": "our DFT code", "energy_above_hull_meV_per_atom": 0, "magnetic_order": "ferrimagnetic"}, "notes_on_the_results": {"notes": ["Within 1.5 eV of the Fermi level the density of states, per eV and atom and averaged over about 0.1 eV, is highest (1.29) at the upper end of that range. Within 1.5 eV of the Fermi level it is lowest (0.28) at −0.40 eV."]}, "run_times": {"this_property": ["Our DFT code, r²SCAN single point with density of states (4 atoms, 810 k-points, 5,202-point k-mesh for the density of states, spin-polarised): 55 s on 4 vCPUs (AMD EPYC)."]}}